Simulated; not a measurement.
{"formula": "Nb8Mn", "space_group": "I4/mmm", "property": "phonon-limited electrical resistivity", "method": {"name": "An attempt at harmonic phonons and their coupling to the electrons by linear response in r²SCAN, without spin–orbit coupling, and then at the Boltzmann equation, whose result our own script scales to the converged plasma energy", "program": "dft", "known_error": "In our tests it gave 0.35 to 1.6 times the measured resistivities of 37 compounds, and typically 0.85 times."}, "notes": ["Its metals are perfectly ordered here, and a real alloy of them may not be. The resistivity is the ordered model's. Scattering by disorder is left out, and can far outweigh the phonons', so the disordered alloy's may be many times higher.", "Spin fluctuations are left out, and if they are strong here they would add to the resistivity.", "The remaining notes are on the crystal's structure and ground state.", "r²SCAN can give a metal moments that are too large, or that the real one lacks, and can choose the wrong order."], "caution": "Some of these results are doubtful; see the notes after them.", "structure": {"cell": {"a": 9.755, "c": 3.317}, "sites": [["Nb", "8h", 0.3352, 0.3352, 0], ["Nb", "8i", 0.3293, 0, 0], ["Mn", "2a", 0, 0, 0]], "relaxed_in": "r²SCAN", "starting_structure": "a calculated one from the Alexandria database"}, "values": {"resistivity_300K_microohm_cm": null}, "ground_state": {"method": "r²SCAN", "program": "dft", "energy_above_hull_meV_per_atom": 26, "magnetic_order": "ferromagnetic"}, "notes_on_the_results": {"notes": ["No value is given. The ground state has moments, which a run in PBEsol didn't keep, and this calculation is of the crystal without them.", "The run's numbers follow all the same. They may be far off.", "The DFT code relaxed the crystal again in r²SCAN, where its volume is 2.0% smaller and its cell's proportions change by 3%. Linear response gave its harmonic phonons and their coupling to the electrons, on a mesh that stands for a supercell 17 Å wide. The electrons' smearing of 0.4 eV, with which the phonons were calculated, can hide a weak charge-density wave. For the sums over the Fermi surface, the phonons and their coupling were interpolated onto a much denser mesh.", "By the Boltzmann equation, phonons give a perfect crystal 28.6 μΩ cm at 300 K, as the inverse of its mean conductivity. It is 35.6 in the plane of a and b, and 20.6 along c.", "Carriers, in r²SCAN: a plasma energy of 6.08 eV, 1.11 states per eV per atom at the Fermi level, and a root mean square speed of 0.47 × 10⁶ m/s. The plasma energy is a root mean square over directions. It is 5.43 in the plane of a and b, and 7.20 along c.", "Scattering: λ = 1.01, and λ_tr = 0.93 with each collision counted by how much it turns the current. Half of λ_tr comes from phonons under 17.3 meV. The lifetime, by Drude's formula, is 4.63 fs.", "In μΩ cm, the resistivity is 1207 λ_tr over the square of the plasma energy in eV, times 0.96 for how fully 300 K excites the phonons, and times 0.98 for the rest: the current favours the states that scatter least, and the bands change within kT of the Fermi level. With only the temperature and the phonons' excitation changed, as in Ziman's formula, it rises by 0.359% per K at 300 K, and falls to 4.69 μΩ cm at 77 K, where that formula errs high. Half of the resistivity at 77 K comes from phonons under 14.2 meV.", "The mean free path, weighted by the current, is 2.82 nm. That is so short that a real crystal's resistivity would begin to saturate, below this value. A square wire 8 nm wide along c, the best of three directions at right angles, would have 26.3 μΩ cm, if its walls scatter every electron diffusely. Wires in other directions may differ: in our two tests on cubic metals, they gave up to 7% more in NiAl, and about twice as much in ReO₃.", "By Drude's formula, the resistivity is scaled from the plasma energy on the Fermi surface's mesh to the converged one. The mean free path isn't scaled, and its change with the mesh isn't given. With an eighth of the points on the mesh for the Fermi surface, the resistivity comes out within 1%, and the wire's differs by under 1%. The full mesh's density of states is within 3% of the converged one. The phonons' own mesh wasn't refined."]}, "run_times": {"this_property": ["r²SCAN single point, 2 runs (9 atoms): 6 s (81 k-points) and 19 s (648 k-points) on 4 vCPUs (Intel Xeon).", "r²SCAN relaxation (9 atoms, 375 k-points, 6 steps): 13 s on 16 vCPUs (Intel Xeon).", "r²SCAN DFPT electron–phonon coupling with its ground state, Boltzmann resistivity and Eliashberg equations (9 atoms, 192 k-points, 24-point q-mesh, 3,000-point fine k- and q-mesh): 13 min on 60 vCPUs (Intel Xeon).", "Together these used 13 vCPU-hours."]}}